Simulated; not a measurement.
{"formula": "CsNaPdBi2", "space_group": "Cmcm", "property": "effective masses", "method": {"name": "r²SCAN+rVV10 without spin–orbit coupling or phonons, as the bare bands' conductivity masses, averaged over each edge's carriers at 300 K", "program": "The DFT code and BoltzTraP2 26.3.1", "known_error": "Without spin–orbit coupling, masses in compounds of Tl, Pb, Bi, Po or At can be far off, and in our tests on two lead chalcogenides were about four times the measured ones or more."}, "notes": ["A carrier's mass is the harmonic mean over directions.", "The distance to the next band is the least at one k-point, among the states within 0.1 eV of the edge.", "Spin–orbit coupling on its heavy atoms can change the masses markedly.", "Coordinates of k are in the reciprocal axes of the conventional cell.", "The remaining notes are on the crystal's structure and ground state.", "Without spin–orbit coupling, the gap in r²SCAN+rVV10 of a compound of Pb, Bi or Po can be far wider than the real one, as it is in PbTe and Bi₂Te₃."], "caution": "Some of these results are doubtful; see the notes after them.", "structure": {"cell": {"a": 7.521, "b": 13.812, "c": 6.354}, "sites": [["Cs", "4c", 0, 0.3936, 0.25], ["Na", "4c", 0, 0.819, 0.25], ["Pd", "4a", 0, 0, 0], ["Bi", "8g", 0.1965, 0.1221, 0.25]], "relaxed_in": "r²SCAN+rVV10", "starting_structure": "a calculated one, made by putting other elements into a structure from the Materials Project or the Crystallography Open Database and relaxing it with the learned potential PET-OMat"}, "values": {"electron_mass_mₑ": 0.27, "electron_masses_by_direction_mₑ": {"along a": 0.11, "along c": 0.75, "along b": 3.8}, "electron_density_of_states_mass_mₑ": 0.96, "effective_density_of_conduction_states_at_300_K_per_cm3": 2.4e+19, "conduction_bottom_at": "near k = (0.48, 0.07, 0)", "distance_to_the_next_conduction_band_eV": 0.12, "hole_mass_mₑ": 0.74, "hole_masses_by_direction_mₑ": {"along c": 0.38, "along b": 1.2, "along a": 1.7}, "hole_density_of_states_mass_mₑ": 2.2, "effective_density_of_valence_states_at_300_K_per_cm3": 8.4e+19, "valence_top_at": "near k = (0, 1, 0.45)", "distance_to_the_next_valence_band_eV": 0.0}, "ground_state": {"method": "r²SCAN+rVV10", "program": "dft", "energy_above_hull_meV_per_atom": 15, "magnetic_order": "none"}, "notes_on_the_results": {"notes": ["With spin–orbit coupling the valence top is at Γ, so the holes' masses may differ from these."]}, "run_times": {"this_property": ["r²SCAN+rVV10 single point with band energies, 6 runs (10 atoms, 80 k-points): from 5 s (bands at 36 k-points) to 26 s (bands at 222 k-points) on 16 vCPUs, summing to 84 s.", "r²SCAN+rVV10 single point with band energies (10 atoms, 80 k-points, bands at 1 k-point): 20 s on 4 vCPUs (Intel Xeon).", "BoltzTraP2, band interpolation and Boltzmann transport (10 atoms, 6 bands, 727 irreducible k-points): 17 s on 4 vCPUs (AMD EPYC).", "Together these used 25 vCPU-minutes."]}}